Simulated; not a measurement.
{"formula": "CaHfNi2", "space_group": "P4/mmm", "property": "Bader charges", "method": {"name": "r²SCAN, with Bader's analysis of the density", "program": "our DFT code", "known_error": "In our tests on over 100 crystals, our DFT code's and VASP's mean charges of an element differed by 0.01 e in the median, and by about 0.3 e at most, in perchlorates, where our DFT code's match a calculation with all the electrons."}, "notes": ["A Bader charge is not an oxidation state: in a salt it's usually smaller, and in an alloy it also counts how the atoms share the space.", "Our own script averages the atoms' charges, and gives any maximum of the density on a bond between two like atoms of a non-metal or metalloid to those atoms.", "Electrons between the atoms, as in an electride, count as an atom's unless the density has a maximum there.", "The values leave out spin–orbit coupling."], "values": {"mean_charges_e": {"Ca": 1.26, "Hf": 1.43, "Ni": -1.35}, "mean_basin_volumes_Å3": {"Ca": 14.3, "Hf": 14.2, "Ni": 21.5}}, "structure": {"cell": {"a": 3.231, "c": 6.857}, "sites": [["Ca", "1a", 0, 0, 0], ["Hf", "1b", 0, 0, 0.5], ["Ni", "2h", 0.5, 0.5, 0.3065]], "relaxed_in": "r²SCAN", "starting_structure": "a calculated one from the Alexandria database"}, "ground_state": {"method": "r²SCAN", "program": "our DFT code", "energy_above_hull_meV_per_atom": 114, "magnetic_order": "none"}, "run_times": {"this_property": ["Our DFT code, r²SCAN single point with Bader charges (4 atoms, 2,904 k-points): 41 s on 4 vCPUs (Intel Xeon)."]}}